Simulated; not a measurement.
{"material": "amorphous Ba₀.₈La₀.₂O₁.₁ on Si", "family": "amorphous insulators on silicon, germanium and other cubic channels", "design": {"channel": "Si", "host": "Ba", "guest": "La", "share": 0.2, "nitrogen": 0}, "what": "one periodic stack of amorphous Ba₀.₈La₀.₂O₁.₁ and Si(001), with two interfaces", "formula": "Ba40La10O71Si88", "method": "A stack is periodic, with two abrupt interfaces on Si(001), and has no native oxide, interlayer, hydrogen or fixed charge. The insulator has just enough extra anions to take the electrons of the faces' cut bonds. The insulator was melted and quenched between the faces by the learned potential PET-MAD, with every mass set to 25 u, under restraints that keep the channel whole, its back bonds free of anions, the anions apart and the film unpolarised. Then r²SCAN relaxed it for up to about eight steps at one k-point, with the channel's inner planes held, and lined up the two sides by the potentials at their atoms. The insulator's edges are medians over 6 cells of the glass alone, which PET-MAD quenched and r²SCAN relaxed. They are from PBE0 with 1/ε∞ of exact exchange, in one snapshot of PET-MAD's zero-point and 300 K vibrations. The channel's edges are HSE06's at r²SCAN's lattice, with the valence edge raised as spin–orbit coupling raises r²SCAN's. The code is our DFT code, but for the channel's lattice and spin–orbit shift and the glass's ε∞, which are VASP's.", "check_against_measurements": {"summary": "This method failed its check, against internal photoemission from one group on 12 channels and photoemission from seven groups on silicon. Between channels, a change in the insulator's conduction edge over the channel's valence edge was 0.68 eV off (root mean square), where 0.5 was allowed and predicting no change gives 0.70. A change of insulator was 0.69 eV off for electrons, against 0.64, and 0.87 for holes, against 0.92. Without silica, both were about twice as far off as predicting no change. Against internal photoemission, the conduction edges of insulators other than silica lay 0.5 eV too low on silicon, on average, and 0.5 eV too high on germanium. Barriers for holes were 0.7 eV too high on average, and Al₂O₃'s and HfO₂'s on silicon 0.9 to 2.3 eV too high. Nine of the alloy channels weren't compared, SiGe among them. The channel's gap, which the barrier for electrons subtracts, is unchecked, as are the density, the permittivity and the bonds.", "properties": {}}, "caveats": ["The potential feels no long-range field, and it sets where the ions near the interface end up, and so the interface's dipole. Melting eight pairs again in r²SCAN moved their mean barriers by up to 0.7 eV, and the standard errors leave that out.", "A stack has a gap if r²SCAN gives it over 0.3 eV at its one k-point. The others are averaged in, and the mean is unsound if they are the majority.", "By our own rule, a cell is partly crystallised if its cations' strongest Bragg peak is over half a perfect crystal's. Glassy ones have 0.15 to 0.4 of it, and some lie between.", "The hybrid's gaps of these glasses can miss those of real films by about 2 eV either way. Silica's is 9.9 eV against a measured 8.9 (Afanas'ev and Stesmans, 2000)."], "this_stack": {"electron_barrier_ev": 0.978, "hole_barrier_ev": 2.11, "r2scan_gap_at_one_k_point_ev": 1.226}, "mean_of_all_stacks": {"electron_barrier_ev": 1.065, "hole_barrier_ev": 2.023, "percent_with_a_gap": 60.0}, "partly_crystallised": false, "strongest_bragg_peak_of_the_cations": 0.375, "mean_atom_of_the_channel_faces": {"bonds_to_insulator_anions": 2.0, "bonds_to_insulator_cations": 0.0, "bonds_along_the_face": 0.0, "share_with_under_four_bonds": 0.0}, "largest_force_left_ev_angstrom": 0.398, "quench_ps": 14.4, "structure_from_learned_potential": {"lattice_angstrom": [[10.88, 0.0, 0.0], [0.0, 10.88, 0.0], [0.0, 0.0, 38.355]], "sites_fractional": [["Si", 0.9849, 0.9832, 0.3544], ["Si", 0.2675, 0.2687, 0.3533], ["Si", 0.0229, 0.5174, 0.3566], ["Si", 0.2266, 0.734, 0.3563], ["Si", 0.517, 0.0233, 0.3508], ["Si", 0.7319, 0.2306, 0.354], ["Si", 0.482, 0.4783, 0.3557], ["Si", 0.7799, 0.7665, 0.3546], ["Si", 0.1262, 0.3785, 0.3196], ["Si", 0.3729, 0.1281, 0.3173], ["Si", 0.1251, 0.8743, 0.319], ["Si", 0.3746, 0.6262, 0.3216], ["Si", 0.6268, 0.3771, 0.3198], ["Si", 0.8777, 0.1264, 0.3197], ["Si", 0.6283, 0.8715, 0.3199], ["Si", 0.8815, 0.6226, 0.3195], ["Si", 0.0014, 0.2521, 0.2843], ["Si", 0.2492, 0.9991, 0.2836], ["Si", 0.001, 0.75, 0.2832], ["Si", 0.2518, 0.5024, 0.284], ["Si", 0.5019, 0.2529, 0.2831], ["Si", 0.7514, 0.0004, 0.2839], ["Si", 0.4996, 0.749, 0.2848], ["Si", 0.7516, 0.5014, 0.2843], ["Si", 0.125, 0.125, 0.2482], ["Si", 0.375, 0.375, 0.2482], ["Si", 0.125, 0.625, 0.2482], ["Si", 0.375, 0.875, 0.2482], ["Si", 0.625, 0.125, 0.2482], ["Si", 0.875, 0.375, 0.2482], ["Si", 0.625, 0.625, 0.2482], ["Si", 0.875, 0.875, 0.2482], ["Si", 0.0, 0.0, 0.2127], ["Si", 0.25, 0.25, 0.2127], ["Si", 0.0, 0.5, 0.2127], ["Si", 0.25, 0.75, 0.2127], ["Si", 0.5, 0.0, 0.2127], ["Si", 0.75, 0.25, 0.2127], ["Si", 0.5, 0.5, 0.2127], ["Si", 0.75, 0.75, 0.2127], ["Si", 0.125, 0.375, 0.1773], ["Si", 0.375, 0.125, 0.1773], ["Si", 0.125, 0.875, 0.1773], ["Si", 0.375, 0.625, 0.1773], ["Si", 0.625, 0.375, 0.1773], ["Si", 0.875, 0.125, 0.1773], ["Si", 0.625, 0.875, 0.1773], ["Si", 0.875, 0.625, 0.1773], ["Si", 0.0, 0.25, 0.1418], ["Si", 0.25, 0.0, 0.1418], ["Si", 0.0, 0.75, 0.1418], ["Si", 0.25, 0.5, 0.1418], ["Si", 0.5, 0.25, 0.1418], ["Si", 0.75, 0.0, 0.1418], ["Si", 0.5, 0.75, 0.1418], ["Si", 0.75, 0.5, 0.1418], ["Si", 0.125, 0.125, 0.1064], ["Si", 0.375, 0.375, 0.1064], ["Si", 0.125, 0.625, 0.1064], ["Si", 0.375, 0.875, 0.1064], ["Si", 0.625, 0.125, 0.1064], ["Si", 0.875, 0.375, 0.1064], ["Si", 0.625, 0.625, 0.1064], ["Si", 0.875, 0.875, 0.1064], ["Si", 0.9998, 0.0018, 0.0695], ["Si", 0.2488, 0.2508, 0.0702], ["Si", 0.998, 0.5012, 0.0716], ["Si", 0.2488, 0.7512, 0.07], ["Si", 0.4979, 0.0021, 0.0718], ["Si", 0.749, 0.2525, 0.0695], ["Si", 0.4996, 0.501, 0.0689], ["Si", 0.7485, 0.7505, 0.0707], ["Si", 0.12, 0.3759, 0.0358], ["Si", 0.3754, 0.1254, 0.0353], ["Si", 0.1263, 0.8788, 0.0333], ["Si", 0.3729, 0.6268, 0.0331], ["Si", 0.6243, 0.3774, 0.0319], ["Si", 0.8762, 0.1282, 0.0332], ["Si", 0.6204, 0.876, 0.0366], ["Si", 0.8744, 0.6263, 0.0356], ["Si", 0.9816, 0.2756, 0.9973], ["Si", 0.2733, 0.9858, 0.9984], ["Si", 0.015, 0.7335, 0.9999], ["Si", 0.222, 0.5176, 1.0], ["Si", 0.5163, 0.2257, 0.9983], ["Si", 0.727, 0.0163, 0.0016], ["Si", 0.4798, 0.7769, 0.999], ["Si", 0.7729, 0.4886, 0.9974], ["Ba", 0.7589, 0.488, 0.4201], ["O", 0.1802, 0.286, 0.472], ["O", 0.0343, 0.2399, 0.9594], ["O", 0.6677, 0.791, 0.5442], ["Ba", 0.5137, 0.7623, 0.4075], ["O", 0.9562, 0.5837, 0.7119], ["O", 0.3121, 0.7646, 0.7182], ["O", 0.6248, 0.1221, 0.9899], ["O", 0.9976, 0.3511, 0.8031], ["O", 0.3946, 0.5896, 0.7952], ["La", 0.3936, 0.0551, 0.8159], ["Ba", 0.0127, 0.7885, 0.4242], ["O", 0.6823, 0.4708, 0.8083], ["O", 0.2764, 0.382, 0.6998], ["Ba", 0.6356, 0.1042, 0.9179], ["O", 0.7688, 0.8451, 0.7279], ["Ba", 0.9665, 0.4001, 0.6004], ["O", 0.2227, 0.2258, 0.3914], ["Ba", 0.3578, 0.3593, 0.4342], ["O", 0.3228, 0.269, 0.8072], ["O", 0.4694, 0.9849, 0.3892], ["O", 0.9495, 0.7136, 0.4826], ["O", 0.8551, 0.7372, 0.8849], ["Ba", 0.8481, 0.4276, 0.7596], ["O", 0.4506, 0.1235, 0.8753], ["Ba", 0.4881, 0.5008, 0.9485], ["O", 0.2218, 0.7876, 0.6087], ["O", 0.8009, 0.1133, 0.4661], ["O", 0.8456, 0.4124, 0.4803], ["O", 0.377, 0.8808, 0.9868], ["Ba", 0.3498, 0.2894, 0.5333], ["O", 0.0623, 0.9525, 0.7212], ["Ba", 0.7989, 0.5861, 0.5257], ["O", 0.978, 0.9341, 0.5485], ["Ba", 0.1914, 0.458, 0.8264], ["Ba", 0.4873, 0.7059, 0.5144], ["O", 0.6263, 0.123, 0.3615], ["O", 0.0378, 0.0218, 0.392], ["O", 0.1547, 0.3765, 0.559], ["Ba", 0.9181, 0.0646, 0.6833], ["O", 0.9737, 0.4645, 0.3931], ["O", 0.1249, 0.9316, 0.4719], ["O", 0.5263, 0.2377, 0.5761], ["Ba", 0.2589, 0.0158, 0.4229], ["O", 0.0846, 0.686, 0.7975], ["O", 0.3304, 0.0661, 0.644], ["Ba", 0.4499, 0.0162, 0.5919], ["O", 0.2314, 0.9633, 0.7884], ["O", 0.8773, 0.3827, 0.9876], ["O", 0.4682, 0.1171, 0.7543], ["Ba", 0.4931, 0.687, 0.854], ["O", 0.4554, 0.4905, 0.8857], ["Ba", 0.4215, 0.3472, 0.7521], ["O", 0.7679, 0.9618, 0.964], ["O", 0.8029, 0.7387, 0.8042], ["Ba", 0.8752, 0.5636, 0.8396], ["O", 0.27, 0.081, 0.5549], ["Ba", 0.402, 0.5859, 0.6819], ["Ba", 0.0739, 0.1428, 0.772], ["Ba", 0.0901, 0.8726, 0.8496], ["O", 0.7412, 0.5476, 0.9595], ["O", 0.7432, 0.7108, 0.3921], ["La", 0.577, 0.4416, 0.5895], ["O", 0.5797, 0.9274, 0.8094], ["Ba", 0.3106, 0.0009, 0.7109], ["La", 0.0651, 0.3991, 0.6917], ["Ba", 0.7746, 0.678, 0.6824], ["O", 0.7651, 0.5273, 0.5964], ["O", 0.8802, 0.8764, 0.3643], ["O", 0.4699, 0.2625, 0.9598], ["O", 0.3986, 0.5051, 0.6145], ["Ba", 0.999, 0.009, 0.9409], ["O", 0.1376, 0.0565, 0.8867], ["Ba", 0.0872, 0.1165, 0.5154], ["La", 0.7567, 0.9006, 0.8472], ["Ba", 0.1057, 0.7465, 0.6751], ["O", 0.1202, 0.6303, 0.367], ["O", 0.048, 0.2422, 0.6471], ["O", 0.5666, 0.485, 0.5291], ["La", 0.6369, 0.082, 0.4307], ["La", 0.9434, 0.8184, 0.7635], ["Ba", 0.1234, 0.9941, 0.6078], ["O", 0.2522, 0.461, 0.9621], ["Ba", 0.6837, 0.2743, 0.5057], ["O", 0.0744, 0.408, 0.8831], ["Ba", 0.9787, 0.209, 0.8592], ["O", 0.264, 0.646, 0.5245], ["O", 0.1189, 0.6259, 0.9907], ["Ba", 0.082, 0.4769, 0.5013], ["O", 0.524, 0.5181, 0.3945], ["Ba", 0.6809, 0.03, 0.7598], ["O", 0.3767, 0.371, 0.363], ["O", 0.52, 0.2239, 0.459], ["Ba", 0.0085, 0.5129, 0.9348], ["Ba", 0.793, 0.9052, 0.4987], ["O", 0.1034, 0.5251, 0.6396], ["O", 0.0108, 0.6306, 0.5574], ["Ba", 0.2517, 0.2507, 0.9231], ["Ba", 0.2821, 0.2873, 0.6341], ["O", 0.9394, 0.8706, 0.6442], ["La", 0.1038, 0.7919, 0.5202], ["O", 0.823, 0.0624, 0.8834], ["O", 0.9448, 0.2575, 0.7239], ["O", 0.2293, 0.0393, 0.9615], ["Ba", 0.9846, 0.2356, 0.4264], ["O", 0.5375, 0.7302, 0.9628], ["O", 0.5958, 0.8914, 0.4565], ["O", 0.9143, 0.9906, 0.8013], ["O", 0.3146, 0.8254, 0.8502], ["O", 0.9603, 0.77, 0.9621], ["Ba", 0.8567, 0.7737, 0.5912], ["Ba", 0.3632, 0.9321, 0.9081], ["La", 0.2725, 0.7517, 0.7788], ["La", 0.2168, 0.5969, 0.5875], ["O", 0.77, 0.2666, 0.3934], ["O", 0.6128, 0.8645, 0.8961], ["Ba", 0.6109, 0.6682, 0.77], ["Ba", 0.5215, 0.3447, 0.8436], ["O", 0.2659, 0.7921, 0.3934], ["La", 0.7425, 0.7647, 0.9361], ["O", 0.6036, 0.5595, 0.7111]]}, "structure_after_r2scan": {"lattice_angstrom": [[10.88, 0.0, 0.0], [0.0, 10.88, 0.0], [0.0, 0.0, 38.355]], "sites_fractional": [["Si", 0.9825, 0.9813, 0.3541], ["Si", 0.2667, 0.2674, 0.3525], ["Si", 0.0211, 0.5164, 0.3558], ["Si", 0.2246, 0.7312, 0.3565], ["Si", 0.5164, 0.0211, 0.351], ["Si", 0.7294, 0.2285, 0.3547], ["Si", 0.4818, 0.4752, 0.3555], ["Si", 0.7765, 0.7664, 0.354], ["Si", 0.125, 0.3772, 0.3192], ["Si", 0.3727, 0.1256, 0.3175], ["Si", 0.124, 0.8728, 0.3194], ["Si", 0.3744, 0.6253, 0.3219], ["Si", 0.6266, 0.375, 0.3199], ["Si", 0.8765, 0.1268, 0.3201], ["Si", 0.6266, 0.8718, 0.3195], ["Si", 0.8794, 0.6229, 0.3194], ["Si", 0.0003, 0.2511, 0.284], ["Si", 0.2482, 0.9977, 0.2836], ["Si", 0.0005, 0.7492, 0.2831], ["Si", 0.2514, 0.5017, 0.284], ["Si", 0.501, 0.2513, 0.2832], ["Si", 0.7512, 0.0003, 0.2839], ["Si", 0.4986, 0.7483, 0.2846], ["Si", 0.7508, 0.5005, 0.2842], ["Si", 0.125, 0.125, 0.2482], ["Si", 0.375, 0.375, 0.2482], ["Si", 0.125, 0.625, 0.2482], ["Si", 0.375, 0.875, 0.2482], ["Si", 0.625, 0.125, 0.2482], ["Si", 0.875, 0.375, 0.2482], ["Si", 0.625, 0.625, 0.2482], ["Si", 0.875, 0.875, 0.2482], ["Si", 0.0, 0.0, 0.2127], ["Si", 0.25, 0.25, 0.2127], ["Si", 0.0, 0.5, 0.2127], ["Si", 0.25, 0.75, 0.2127], ["Si", 0.5, 0.0, 0.2127], ["Si", 0.75, 0.25, 0.2127], ["Si", 0.5, 0.5, 0.2127], ["Si", 0.75, 0.75, 0.2127], ["Si", 0.125, 0.375, 0.1773], ["Si", 0.375, 0.125, 0.1773], ["Si", 0.125, 0.875, 0.1773], ["Si", 0.375, 0.625, 0.1773], ["Si", 0.625, 0.375, 0.1773], ["Si", 0.875, 0.125, 0.1773], ["Si", 0.625, 0.875, 0.1773], ["Si", 0.875, 0.625, 0.1773], ["Si", 0.0, 0.25, 0.1418], ["Si", 0.25, 0.0, 0.1418], ["Si", 0.0, 0.75, 0.1418], ["Si", 0.25, 0.5, 0.1418], ["Si", 0.5, 0.25, 0.1418], ["Si", 0.75, 0.0, 0.1418], ["Si", 0.5, 0.75, 0.1418], ["Si", 0.75, 0.5, 0.1418], ["Si", 0.125, 0.125, 0.1064], ["Si", 0.375, 0.375, 0.1064], ["Si", 0.125, 0.625, 0.1064], ["Si", 0.375, 0.875, 0.1064], ["Si", 0.625, 0.125, 0.1064], ["Si", 0.875, 0.375, 0.1064], ["Si", 0.625, 0.625, 0.1064], ["Si", 0.875, 0.875, 0.1064], ["Si", 0.9992, 0.0019, 0.0703], ["Si", 0.2487, 0.2516, 0.0707], ["Si", 0.9992, 0.5002, 0.0714], ["Si", 0.2495, 0.75, 0.0705], ["Si", 0.4986, 0.0016, 0.0719], ["Si", 0.7503, 0.2521, 0.0702], ["Si", 0.5007, 0.4997, 0.0698], ["Si", 0.7505, 0.7491, 0.0712], ["Si", 0.1224, 0.3757, 0.0355], ["Si", 0.3754, 0.1278, 0.0362], ["Si", 0.1243, 0.8779, 0.0351], ["Si", 0.3746, 0.6238, 0.0343], ["Si", 0.6266, 0.3779, 0.0333], ["Si", 0.8782, 0.1287, 0.0342], ["Si", 0.6243, 0.8748, 0.0374], ["Si", 0.876, 0.6265, 0.0358], ["Si", 0.9826, 0.2748, 0.9979], ["Si", 0.2706, 0.9852, 0.0014], ["Si", 0.0179, 0.7338, 0.0006], ["Si", 0.2255, 0.5182, 0.0], ["Si", 0.5196, 0.2274, 0.0002], ["Si", 0.7302, 0.0165, 0.003], ["Si", 0.4816, 0.774, 0.0014], ["Si", 0.7738, 0.4876, 0.9986], ["Ba", 0.7627, 0.4874, 0.4198], ["O", 0.1918, 0.2583, 0.4696], ["O", 0.0337, 0.2377, 0.9599], ["O", 0.6411, 0.8083, 0.5499], ["Ba", 0.5057, 0.7512, 0.4061], ["O", 0.9457, 0.525, 0.7046], ["O", 0.3046, 0.7375, 0.7099], ["O", 0.6245, 0.1198, 0.9922], ["O", 0.027, 0.3227, 0.7964], ["O", 0.3743, 0.6232, 0.7933], ["La", 0.3769, 0.0469, 0.8313], ["Ba", 0.0063, 0.7876, 0.4232], ["O", 0.6943, 0.4456, 0.8047], ["O", 0.2733, 0.3389, 0.6945], ["Ba", 0.6438, 0.1135, 0.9202], ["O", 0.7416, 0.7945, 0.7286], ["Ba", 0.9656, 0.3601, 0.594], ["O", 0.2209, 0.2233, 0.3905], ["Ba", 0.3695, 0.3465, 0.4331], ["O", 0.361, 0.2609, 0.8093], ["O", 0.4689, 0.9775, 0.3892], ["O", 0.937, 0.7097, 0.4809], ["O", 0.8603, 0.7432, 0.8861], ["Ba", 0.8599, 0.3888, 0.757], ["O", 0.4414, 0.1246, 0.8863], ["Ba", 0.4908, 0.5023, 0.9457], ["O", 0.1884, 0.7484, 0.6118], ["O", 0.7999, 0.0916, 0.467], ["O", 0.8688, 0.3947, 0.4793], ["O", 0.3751, 0.878, 0.9928], ["Ba", 0.3537, 0.2454, 0.5256], ["O", 0.0568, 0.9013, 0.7243], ["Ba", 0.8057, 0.5684, 0.5201], ["O", 0.9803, 0.913, 0.5478], ["Ba", 0.2002, 0.4507, 0.8207], ["Ba", 0.4869, 0.7052, 0.5118], ["O", 0.6243, 0.1212, 0.363], ["O", 0.0358, 0.0184, 0.3921], ["O", 0.1577, 0.3386, 0.5541], ["Ba", 0.9178, 0.0204, 0.6808], ["O", 0.9721, 0.4613, 0.3923], ["O", 0.1221, 0.9186, 0.4704], ["O", 0.5548, 0.2199, 0.5637], ["Ba", 0.2579, 0.0138, 0.4231], ["O", 0.06, 0.6741, 0.7965], ["O", 0.3543, 0.038, 0.633], ["Ba", 0.4864, 0.9947, 0.5809], ["O", 0.2242, 0.9423, 0.7967], ["O", 0.878, 0.382, 0.9887], ["O", 0.4616, 0.0835, 0.7375], ["Ba", 0.4913, 0.7006, 0.8488], ["O", 0.4835, 0.5014, 0.8823], ["Ba", 0.4287, 0.3014, 0.7446], ["O", 0.774, 0.9645, 0.9654], ["O", 0.7609, 0.74, 0.8079], ["Ba", 0.8751, 0.5683, 0.839], ["O", 0.2783, 0.0428, 0.5487], ["Ba", 0.3913, 0.5481, 0.6772], ["Ba", 0.0776, 0.1059, 0.7685], ["Ba", 0.1014, 0.864, 0.8512], ["O", 0.7376, 0.5462, 0.9611], ["O", 0.7391, 0.7087, 0.3914], ["La", 0.5762, 0.4265, 0.5795], ["O", 0.5704, 0.967, 0.8186], ["Ba", 0.3242, 0.9721, 0.6957], ["La", 0.0618, 0.3484, 0.6853], ["Ba", 0.7593, 0.6336, 0.6812], ["O", 0.7666, 0.4987, 0.5887], ["O", 0.8747, 0.8779, 0.3646], ["O", 0.4753, 0.2679, 0.9619], ["O", 0.4012, 0.4764, 0.6093], ["Ba", 0.9997, 0.0109, 0.9371], ["O", 0.1375, 0.0731, 0.8824], ["Ba", 0.0787, 0.0992, 0.5128], ["La", 0.7565, 0.9087, 0.8493], ["Ba", 0.0888, 0.7013, 0.6732], ["O", 0.1184, 0.6276, 0.3673], ["O", 0.0516, 0.1863, 0.6411], ["O", 0.5754, 0.4808, 0.5206], ["La", 0.6364, 0.0602, 0.4313], ["La", 0.9127, 0.8017, 0.7661], ["Ba", 0.1443, 0.97, 0.6026], ["O", 0.2559, 0.465, 0.9616], ["Ba", 0.6913, 0.2607, 0.5036], ["O", 0.0565, 0.4309, 0.8771], ["Ba", 0.9811, 0.2155, 0.8559], ["O", 0.2682, 0.636, 0.5225], ["O", 0.1242, 0.6288, 0.9916], ["Ba", 0.098, 0.4553, 0.4984], ["O", 0.5253, 0.5108, 0.395], ["Ba", 0.6497, 0.9924, 0.759], ["O", 0.3752, 0.3694, 0.363], ["O", 0.5195, 0.2003, 0.4593], ["Ba", 0.0172, 0.5072, 0.9342], ["Ba", 0.7831, 0.8933, 0.5022], ["O", 0.108, 0.4716, 0.633], ["O", 0.0144, 0.5994, 0.5523], ["Ba", 0.2631, 0.2332, 0.9233], ["Ba", 0.2843, 0.2612, 0.6261], ["O", 0.9085, 0.8194, 0.647], ["La", 0.101, 0.7748, 0.517], ["O", 0.8286, 0.0724, 0.885], ["O", 0.9437, 0.2125, 0.7194], ["O", 0.2288, 0.0326, 0.9635], ["Ba", 0.9876, 0.2337, 0.4239], ["O", 0.532, 0.7342, 0.9635], ["O", 0.5891, 0.8703, 0.4579], ["O", 0.9055, 0.9762, 0.8013], ["O", 0.3229, 0.8402, 0.8641], ["O", 0.9652, 0.7717, 0.9628], ["Ba", 0.8601, 0.748, 0.5897], ["Ba", 0.3935, 0.9111, 0.9201], ["La", 0.2397, 0.7542, 0.7678], ["La", 0.2137, 0.5697, 0.5844], ["O", 0.7686, 0.2662, 0.394], ["O", 0.6227, 0.8728, 0.8999], ["Ba", 0.598, 0.6203, 0.7668], ["Ba", 0.5449, 0.333, 0.8446], ["O", 0.2627, 0.7874, 0.3941], ["La", 0.7487, 0.7643, 0.9369], ["O", 0.5836, 0.5067, 0.7096]]}, "definitions": "The barrier for holes is the channel's valence edge less the insulator's, and that for electrons is the insulator's conduction edge less the channel's. By our own rule, the glass's valence edge passes over one filled level for every 20 anions, which in oxides usually puts it 0.2 to 0.7 eV under the highest, and with nitrogen can put it further. Its conduction edge passes over up to as many empty levels that are spread over fewer than ten atoms.", "run_times": ["r²SCAN and HSE06 on the channel's crystal in our DFT code (8 atoms): 26 s on 16 vCPUs (Intel Xeon).", "melt, quench and vibrations of the glass with PET-MAD, 6 runs (84 atoms): 1,101 to 1,841 s each on 4 vCPUs (AMD EPYC).", "r²SCAN relaxation of the glass in our DFT code, 6 runs (84 atoms): 346 to 811 s each on 16 vCPUs (AMD EPYC, Intel Xeon).", "levels of the glass in our DFT code, once with HSE06 and twice with dielectric-dependent PBE0, 6 runs (84 atoms): 245 to 793 s each on 16 vCPUs (AMD EPYC, Intel Xeon).", "melt and quench of the insulator on the channel with PET-MAD, 10 runs (209 atoms): 511 to 1,173 s each on 16 vCPUs (AMD EPYC, Intel Xeon).", "r²SCAN relaxation of the stack in our DFT code, 10 runs (209 atoms): 166 to 552 s each on 16 vCPUs (AMD EPYC, Intel Xeon)."]}